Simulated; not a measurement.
{"material": "amorphous SiO₂/largely crystalline HfO₂ with an oxide layer of 50% Ba and 50% Ta", "family": "dipole layers between amorphous silica and largely crystalline hafnia", "design": {"dopant": "Ta", "codopant": "Ba", "share": 50}, "added_cations_1e14_per_cm2": {"Ba": 3.63, "Ta": 3.63}, "method": "Learned potentials made this structure. NEP89 quenched the two films, and PET-MAD relaxed them, and then, with every mass set to 25 u, melted the middle of the stack at 5000 K, held it at 3200 K for 4.5 ps, cooled it to 1400 K in 9 ps and then to 100 K, and relaxed it. r²SCAN at 500 eV (PAW, Γ point, dipole correction) then relaxed it for up to 12 steps, towards 0.12 eV/Å. Atoms tagged 0 stayed where the potentials put them, and those tagged 2 moved as one body. The undoped stacks' and crystalline oxides' values were calculated beforehand in the DFT code, with the same PAW files. A threshold shift is the vacuum step of a blank, which is the same stack with a layer of HfO₂, less this stack's.", "check_against_measurements": "This method missed its check: for six elements, differences between mean shifts were 0.32 V off, where 0.25 was allowed and predicting no change gives 0.44. That supports a large change's direction, and not its size. The other quantities are unchecked. No measured shift was compared for Ba.", "limits": "There is no silicon channel, gate metal or fixed charge, and the layer was put at the interface by hand. The potentials have no explicit long-range electrostatics. PET-MAD's energies favour large dipoles more than r²SCAN's do, so it probably exaggerates differences between layers. The slab's free faces can set its gap. The melt's height is fixed by an assumed volume for each oxide, which the added thickness mostly repeats.", "note": "This is one small glass. Its step scatters from glass to glass by 0.6 to 1.2 V, depending on the layer, so only the mean of many is a prediction. A state's shares are as the DFT code divides it among the atoms, and another division would give other shares.", "zero_of_the_shifts": "The blank only adds HfO₂ to HfO₂, which should shift nothing, yet its vacuum step lies 0.26 ± 0.05 V from that of the stack with no layer, for an unknown cause. So the zero of these shifts is unsure by about that much, and those from the blank were mostly more negative than the measured ones.", "threshold_shift_of_all_cells_V": {"mean": -0.731, "standard_error": 0.082, "cells": 128, "mean_from_the_stack_with_no_layer": -0.466}, "r2SCAN": {"vacuum_step_hafnia_less_silica_eV": -0.405, "slab_gap_eV": 3.882, "highest_filled_state_shares": {"O": 0.94, "Si": 0.05, "Hf": 0.0, "Ba": 0.01, "Ta": 0.0}, "lowest_empty_state_shares": {"O": 0.35, "Si": 0.02, "Hf": 0.02, "Ba": 0.01, "Ta": 0.6}, "threshold_shift_V": -0.862, "largest_force_left_eV_per_angstrom": 0.056, "dopants": {"Ba": {"effective_coordination_number": 6.41, "oxygen_bond_angstrom": 2.75, "share_of_its_oxygens_on_Si": 0.5, "share_of_its_oxygens_on_Hf": 0.42}, "Ta": {"effective_coordination_number": 5.05, "oxygen_bond_angstrom": 1.945, "share_of_its_oxygens_on_Si": 0.22, "share_of_its_oxygens_on_Hf": 0.56}}, "Si_O_Si_bridges": 43, "oxygens_on_one_Si": 10, "O_O_bonds": 0}, "structure_from_the_learned_potentials": {"cell_angstrom": [10.5, 10.5, 30.0], "elements": "O O Si O O O O O O Si Si O Si Si Si O O O Si O O O Si O O O Si Si O O Si O O O Si O Si O O Si O O O O O Si O Si O Si Si O O Si Si Si O O O O O Si O O O O Si Si O O O O Hf O O Hf Hf O O Hf O O O Hf O O O O O O O O O Hf O O O Hf Hf O O Hf O Hf O O Hf O Hf O Hf O O O Hf O Hf Hf O O O O O Hf Hf O Hf Hf Hf Hf O O O O O O Hf O O O O Hf O O O O O Ba O Ta O Ta O O Ta O Ba O O O O Ta O Ba Ba O", "tags": "0111101110000010111110111110000101101110001000100110001101101110110101012112212111112221121122221122211112222121211112222211211211111122112222221111111111111111111111", "positions_angstrom": [[4.499, 5.243, 8.202], [1.664, 2.921, 10.241], [6.534, 9.305, 12.608], [6.358, 6.706, 9.637], [1.756, 7.124, 14.177], [5.368, 9.921, 8.032], [7.786, 2.445, 11.403], [8.918, 0.353, 10.324], [0.001, 9.01, 15.152], [0.792, 3.009, 8.853], [7.914, 2.068, 6.578], [8.447, 5.785, 8.712], [2.76, 0.124, 5.838], [0.438, 2.083, 6.068], [7.947, 6.866, 9.747], [2.792, 8.955, 5.425], [4.908, 4.85, 10.788], [8.276, 8.435, 9.452], [10.25, 7.184, 11.718], [8.962, 6.467, 10.999], [10.319, 8.712, 11.124], [0.823, 3.657, 5.683], [5.098, 5.456, 12.324], [6.112, 0.992, 10.03], [5.391, 9.043, 11.524], [7.992, 8.919, 12.014], [1.068, 3.058, 11.822], [3.788, 9.513, 8.226], [1.086, 4.467, 8.134], [6.609, 2.054, 5.573], [2.963, 7.455, 6.256], [2.116, 1.151, 16.365], [4.731, 3.863, 5.948], [6.283, 6.46, 12.499], [4.917, 5.959, 9.623], [4.02, 1.155, 5.42], [0.211, 7.509, 14.632], [3.008, 8.432, 12.229], [3.958, 9.255, 15.382], [8.201, 5.135, 7.255], [9.337, 1.757, 5.825], [6.716, 5.608, 6.686], [10.412, 1.783, 11.877], [8.079, 3.522, 7.283], [2.84, 0.066, 7.457], [6.01, 0.874, 8.448], [7.4, 3.856, 15.252], [5.057, 2.26, 6.106], [9.622, 5.495, 6.485], [9.226, 1.892, 10.735], [6.374, 1.53, 11.518], [3.342, 8.028, 7.733], [1.396, 0.926, 5.378], [5.08, 5.308, 6.673], [3.965, 8.573, 10.936], [2.418, 6.991, 12.692], [7.493, 1.018, 7.769], [3.476, 9.63, 9.82], [4.329, 3.757, 15.356], [1.676, 6.366, 6.272], [3.581, 5.885, 12.849], [5.467, 8.706, 15.5], [9.751, 2.815, 9.526], [4.261, 6.503, 5.875], [3.944, 7.133, 10.184], [2.34, 2.735, 12.868], [0.707, 5.04, 6.622], [8.871, 9.299, 10.687], [0.707, 1.94, 7.65], [4.936, 2.008, 12.04], [5.08, 1.998, 7.719], [5.937, 9.748, 16.726], [9.022, 4.672, 23.083], [6.894, 9.735, 19.018], [7.868, 1.533, 18.781], [3.771, 2.086, 24.188], [7.271, 2.087, 24.19], [7.334, 1.335, 15.924], [5.52, 6.035, 24.564], [10.305, 8.407, 17.299], [2.174, 10.022, 20.895], [1.225, 3.752, 17.558], [1.846, 8.327, 17.213], [2.398, 8.815, 19.031], [0.267, 8.809, 22.807], [9.023, 3.23, 24.612], [3.77, 8.808, 22.804], [9.717, 0.451, 17.009], [0.271, 2.019, 19.006], [3.774, 6.087, 22.605], [9.096, 5.059, 20.801], [3.642, 4.973, 19.025], [7.265, 8.807, 22.806], [9.015, 9.921, 23.09], [7.268, 6.088, 22.605], [9.016, 0.787, 24.563], [1.663, 4.861, 20.89], [0.193, 6.496, 20.519], [5.518, 9.925, 23.093], [7.275, 3.558, 22.797], [2.02, 3.228, 24.606], [0.387, 0.572, 20.428], [5.364, 10.172, 21.041], [3.976, 0.401, 16.622], [2.168, 7.343, 20.428], [0.271, 6.089, 22.604], [5.523, 4.675, 23.082], [5.519, 0.79, 24.569], [0.267, 7.332, 24.193], [10.445, 6.769, 18.566], [3.769, 7.333, 24.193], [3.601, 10.396, 18.629], [9.015, 8.476, 24.618], [5.553, 4.883, 20.828], [5.215, 3.609, 19.215], [1.944, 1.983, 20.876], [7.604, 6.501, 20.6], [0.269, 2.085, 24.187], [2.018, 6.033, 24.56], [3.773, 3.557, 22.795], [2.019, 0.786, 24.56], [0.267, 0.838, 22.604], [9.013, 0.048, 20.979], [7.098, 0.624, 20.467], [7.265, 7.332, 24.194], [7.359, 6.496, 18.6], [1.862, 3.474, 19.5], [2.018, 9.92, 23.088], [6.131, 7.999, 18.258], [4.049, 6.422, 20.407], [0.447, 9.56, 19.023], [3.542, 2.5, 19.106], [5.411, 4.103, 13.166], [9.107, 7.685, 20.85], [3.776, 0.838, 22.606], [2.018, 8.476, 24.616], [3.786, 0.956, 20.49], [4.109, 7.609, 18.626], [7.266, 0.838, 22.607], [0.271, 3.558, 22.793], [5.516, 8.479, 24.622], [2.022, 4.672, 23.082], [9.019, 6.035, 24.562], [5.521, 3.232, 24.608], [10.177, 2.685, 15.568], [5.23, 1.748, 17.42], [1.26, 6.643, 11.604], [3.097, 6.094, 16.505], [9.823, 7.149, 13.297], [4.102, 2.765, 13.614], [5.789, 7.479, 20.408], [6.014, 2.946, 16.049], [6.349, 8.861, 14.14], [5.645, 2.101, 20.465], [0.56, 1.981, 16.976], [6.8, 0.438, 12.648], [8.286, 4.788, 13.103], [5.614, 7.302, 16.283], [6.273, 4.062, 17.591], [0.214, 4.295, 12.248], [10.279, 6.646, 15.917], [7.772, 0.225, 17.416], [8.302, 8.822, 17.174], [8.93, 4.859, 17.269], [9.297, 0.602, 14.217], [4.718, 1.415, 14.769]]}, "structure_after_r2SCAN": {"cell_angstrom": [10.5, 10.5, 30.0], "elements": "O O Si O O O O O O Si Si O Si Si Si O O O Si O O O Si O O O Si Si O O Si O O O Si O Si O O Si O O O O O Si O Si O Si Si O O Si Si Si O O O O O Si O O O O Si Si O O O O Hf O O Hf Hf O O Hf O O O Hf O O O O O O O O O Hf O O O Hf Hf O O Hf O Hf O O Hf O Hf O Hf O O O Hf O Hf Hf O O O O O Hf Hf O Hf Hf Hf Hf O O O O O O Hf O O O O Hf O O O O O Ba O Ta O Ta O O Ta O Ba O O O O Ta O Ba Ba O", "tags": "0111101110000010111110111110000101101110001000100110001101101110110101012112212111112221121122221122211112222121211112222211211211111122112222221111111111111111111111", "positions_angstrom": [[4.499, 5.243, 8.202], [1.655, 2.919, 10.237], [6.484, 9.272, 12.607], [6.332, 6.691, 9.617], [1.691, 7.072, 14.155], [5.368, 9.921, 8.032], [7.785, 2.422, 11.411], [8.896, 0.336, 10.327], [-0.092, 8.889, 15.178], [0.792, 3.009, 8.853], [7.914, 2.068, 6.578], [8.447, 5.785, 8.712], [2.76, 0.124, 5.838], [0.438, 2.083, 6.068], [7.916, 6.856, 9.743], [2.792, 8.955, 5.425], [4.875, 4.844, 10.791], [8.238, 8.424, 9.44], [10.217, 7.151, 11.691], [8.917, 6.444, 10.991], [10.278, 8.681, 11.102], [0.823, 3.657, 5.683], [5.06, 5.445, 12.33], [6.111, 0.98, 10.026], [5.34, 9.038, 11.517], [7.943, 8.895, 11.999], [1.038, 3.038, 11.816], [3.788, 9.513, 8.226], [1.086, 4.467, 8.134], [6.609, 2.054, 5.573], [2.963, 7.455, 6.256], [2.021, 1.023, 16.349], [4.731, 3.863, 5.948], [6.243, 6.459, 12.48], [4.892, 5.952, 9.63], [4.02, 1.155, 5.42], [0.142, 7.411, 14.62], [2.941, 8.423, 12.211], [3.867, 9.184, 15.323], [8.201, 5.135, 7.255], [9.337, 1.757, 5.825], [6.716, 5.608, 6.686], [10.417, 1.746, 11.858], [8.079, 3.522, 7.283], [2.84, 0.066, 7.457], [6.01, 0.874, 8.448], [7.331, 3.719, 15.221], [5.057, 2.26, 6.106], [9.622, 5.495, 6.485], [9.223, 1.875, 10.736], [6.369, 1.515, 11.519], [3.342, 8.028, 7.733], [1.396, 0.926, 5.378], [5.08, 5.308, 6.673], [3.916, 8.565, 10.932], [2.367, 6.974, 12.678], [7.493, 1.018, 7.769], [3.448, 9.63, 9.812], [4.268, 3.694, 15.344], [1.676, 6.366, 6.272], [3.544, 5.888, 12.834], [5.363, 8.609, 15.47], [9.744, 2.791, 9.514], [4.261, 6.503, 5.875], [3.917, 7.131, 10.172], [2.302, 2.725, 12.859], [0.707, 5.04, 6.622], [8.832, 9.282, 10.682], [0.707, 1.94, 7.65], [4.943, 2.031, 12.02], [5.08, 1.998, 7.719], [5.82, 9.626, 16.717], [8.869, 4.384, 23.046], [6.805, 9.484, 18.983], [7.713, 1.314, 18.788], [3.618, 1.798, 24.152], [7.118, 1.798, 24.154], [7.225, 1.198, 15.929], [5.367, 5.747, 24.527], [10.182, 8.195, 17.302], [2.031, 9.757, 20.845], [1.064, 3.589, 17.578], [1.717, 8.084, 17.181], [2.284, 8.564, 18.996], [0.114, 8.521, 22.77], [8.87, 2.942, 24.576], [3.617, 8.52, 22.767], [9.588, 0.34, 16.979], [0.155, 1.788, 18.983], [3.621, 5.798, 22.568], [8.955, 4.789, 20.724], [3.503, 4.68, 18.973], [7.112, 8.519, 22.769], [8.862, 9.633, 23.053], [7.115, 5.8, 22.568], [8.863, 0.498, 24.526], [1.551, 4.615, 20.873], [0.034, 6.248, 20.5], [5.365, 9.637, 23.056], [7.122, 3.27, 22.76], [1.866, 2.94, 24.57], [0.245, 0.329, 20.397], [5.216, 9.896, 20.994], [3.86, 0.268, 16.625], [2.014, 7.083, 20.37], [0.118, 5.801, 22.567], [5.37, 4.386, 23.045], [5.366, 0.502, 24.533], [0.114, 7.044, 24.156], [10.272, 6.551, 18.539], [3.616, 7.044, 24.156], [3.5, 10.141, 18.573], [8.862, 8.188, 24.581], [5.407, 4.598, 20.769], [5.069, 3.3, 19.138], [1.792, 1.729, 20.88], [7.438, 6.213, 20.559], [0.116, 1.797, 24.15], [1.865, 5.745, 24.523], [3.62, 3.269, 22.758], [1.866, 0.498, 24.523], [0.114, 0.55, 22.567], [8.878, -0.219, 20.938], [6.956, 0.354, 20.447], [7.112, 7.044, 24.157], [7.247, 6.328, 18.544], [1.733, 3.217, 19.499], [1.865, 9.632, 23.051], [5.976, 7.784, 18.24], [3.892, 6.12, 20.366], [0.318, 9.338, 18.969], [3.378, 2.205, 19.089], [5.374, 4.111, 13.191], [8.939, 7.398, 20.852], [3.623, 0.55, 22.569], [1.865, 8.187, 24.579], [3.643, 0.69, 20.475], [3.955, 7.334, 18.591], [7.113, 0.55, 22.57], [0.118, 3.27, 22.756], [5.363, 8.191, 24.585], [1.869, 4.384, 23.045], [8.866, 5.747, 24.525], [5.368, 2.944, 24.571], [10.099, 2.548, 15.531], [5.087, 1.656, 17.407], [1.227, 6.613, 11.571], [2.942, 5.853, 16.487], [9.775, 7.119, 13.258], [4.069, 2.741, 13.598], [5.626, 7.2, 20.364], [5.949, 2.815, 16.021], [6.289, 8.815, 14.134], [5.492, 1.826, 20.424], [0.447, 1.824, 16.956], [6.761, 0.406, 12.644], [8.237, 4.801, 13.154], [5.483, 7.19, 16.226], [6.218, 3.876, 17.593], [0.155, 4.264, 12.226], [10.182, 6.466, 15.833], [7.661, 0.037, 17.393], [8.206, 8.668, 17.091], [8.847, 4.668, 17.27], [9.225, 0.492, 14.216], [4.675, 1.366, 14.727]]}, "run_times": ["melt and quench of 2 cells with the learned potential PET-MAD, 64 runs (166 atoms): 1,967 to 9,373 s each on 4 vCPUs (AMD EPYC, Intel Xeon).", "r²SCAN relaxation, 128 runs (166 atoms): 128 to 1,095 s each on 16 vCPUs (AMD EPYC, Intel Xeon).", "HSE06 single point, 4 runs (166 atoms): 546 to 1,048 s each on 16 vCPUs (AMD EPYC, Intel Xeon)."]}